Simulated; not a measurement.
{"formula": "Sr2MnMoO6", "space_group": "P1", "property": "magnetic ordering temperature, exchange couplings and magnons", "method": {"name": "r²SCAN linear response, with a classical Monte Carlo", "program": "The DFT code and UppASD 6.0.2", "known_error": "On insulators it came within a fifth of the measured ordering temperature for 10 of 16 in our first test, but within a quarter for only 3 of 11 in a second, where it gave 0.5 to 5 times the measured one."}, "notes": ["The spins are turned slightly, with all the electrons free to relax, and the energy is mapped on E = −Σ J e·e over pairs of unit vectors, so a positive J favours parallel spins.", "The response is on a k-mesh of 180 points, with 412 empty bands and a smearing of 0.1 eV.", "The response leaves out the U with which the crystal was relaxed.", "The Curie–Weiss temperature is much rougher than an ordering temperature, and can have the wrong sign where couplings compete.", "An element's sites are numbered as they come in the structure.", "The remaining notes are on the crystal's structure and ground state.", "The gap in r²SCAN+U may be too narrow, but a U on Mo or W can also open a gap in a crystal that is really a metal.", "r²SCAN+U can choose the wrong magnetic order, or give one to a crystal that really has none."], "caution": "The crystal's structure or ground state is in some doubt; see the notes after the results.", "values": {"neel_temperature_K": null}, "structure": {"cell": {"a": 5.591, "b": 5.678, "c": 9.78, "alpha": 73.02, "beta": 72.82, "gamma": 59.67}, "sites": [["Sr", "1a", 0, 0, 0], ["Sr", "1a", 0.2309, 0.2261, 0.2698], ["Sr", "1a", 0.4816, 0.4804, 0.5346], ["Sr", "1a", 0.7431, 0.7534, 0.7556], ["Mn", "1a", 0.1147, 0.1161, 0.6403], ["Mn", "1a", 0.6153, 0.6168, 0.1389], ["Mo", "1a", 0.3666, 0.3753, 0.8978], ["Mo", "1a", 0.8581, 0.8536, 0.3837], ["O", "1a", 0.0199, 0.5354, 0.0318], ["O", "1a", 0.0144, 0.9531, 0.4912], ["O", "1a", 0.1932, 0.6937, 0.2559], ["O", "1a", 0.2125, 0.2923, 0.7808], ["O", "1a", 0.2674, 0.757, 0.7556], ["O", "1a", 0.4556, 0.0231, 0.0291], ["O", "1a", 0.4895, 0.0271, 0.5205], ["O", "1a", 0.5613, 0.4808, 0.9765], ["O", "1a", 0.6654, 0.7341, 0.3092], ["O", "1a", 0.7513, 0.1901, 0.2542], ["O", "1a", 0.7509, 0.1988, 0.7541], ["O", "1a", 0.9653, 0.4912, 0.5216]], "relaxed_in": "r²SCAN+U (U = 1.7 eV on Mn and 2.7 eV on Mo)", "starting_structure": "a calculated one from the Materials Project"}, "ground_state": {"method": "r²SCAN+U", "program": "dft", "energy_above_hull_meV_per_atom": 11, "magnetic_order": "antiferromagnetic"}, "notes_on_the_results": {"notes": ["Since this calculation closes the gap, none of the figures below is given as a value.", "In this calculation it is a metal, although the ground state has a gap, so what follows are a metal's couplings and may be far from the insulator's. Its spins are Mn1 3.56 and Mn2 4.56 μB, with what they induce around them. The moment on Mo1 (0.41 μB) counts as induced, and not as a spin.", "The chief couplings in meV, each with the first atom's number of such neighbours and how their spins lie: Mn1–Mn1 −1.5 (2 at 5.59 Å, opposed), +4.7 (2 at 5.61 Å, parallel); Mn2–Mn2 −8.9 (2 at 5.59 Å, opposed), −3.9 (2 at 5.68 Å, opposed); Mn1–Mn2 −5.9 to +9.6 (6 at 5.63 Å, 67% opposed), +8.1 (1 at 7.88 Å, parallel), +7.7 (1 at 8.00 Å, parallel), +4.1 (1 at 8.00 Å, parallel), −0.6 (2 at 8.00 Å, parallel). They are chosen by strength, number and nearness, and the strongest left out is Mn1–Mn2 +4.0 (1 at 7.89 Å, parallel).", "All of one atom's couplings add up to: Mn1 +65.3, Mn2 +80.9 meV. In such a sum each counts as positive where it favours this order. The model fades them out between 7 and 14 Å, and each sum is of the faded ones, though the chief couplings are given whole. In the model, parallel spins lie 33 meV per spin above this order, with the structure held.", "In the model this order is stable against every small turn, so no spiral, canting or other order lies lower.", "In a classical Monte Carlo (UppASD) it orders at 228 K, against 285 K in mean field. The Curie–Weiss temperature is +18 K.", "Magnons, by UppASD's linear spin-wave theory without anisotropy: their band is 49 meV wide, and long waves travel at 15 km/s in the fastest direction and 8.9 in the slowest. The higher magnons would be broadened by the electrons' spin flips.", "The remaining notes are on the crystal's structure and ground state.", "Started from a learned potential's guess instead, DFT relaxes the crystal into another form, with space group C2/m and 12.83 Å³ per atom, which is 8 meV per atom lower.", "The crystal lies 11 meV per atom above another structure of this formula, a measured one (COD 1532956) in space group P2_1/c."]}, "run_times": {"this_property": ["r²SCAN single point (40 atoms, 36 k-points, spin-polarised, light settings): 1.9 min on 16 vCPUs (Intel Xeon).", "r²SCAN single point with exchange couplings (40 atoms, 180 k-points, spin-polarised): 2.6 h on 32 vCPUs (Intel Xeon).", "UppASD, classical Heisenberg Monte Carlo temperature scan with the model's ground state and spin waves (4 spins and 172 couplings per cell, supercells of some thousands of spins): 19 s on 16 vCPUs (Intel Xeon).", "Together these used 84 vCPU-hours."]}}